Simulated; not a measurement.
{"formula": "FeV5(PO4)6", "space_group": "P1", "property": "effective masses", "method": {"name": "r²SCAN+U without spin–orbit coupling or phonons, as the bare bands' conductivity masses, averaged over each edge's carriers at 300 K", "program": "The DFT code and BoltzTraP2 26.3.1"}, "notes": ["A carrier's mass is the harmonic mean over directions.", "The distance to the next band is the least at one k-point, among the states within 0.1 eV of the edge.", "A density-of-states mass is that of one band with both spins which would hold as many carriers.", "The moments are held in their order, which a real crystal may have lost at 300 K. Another order, even of nearly the same energy, can halve or double a heavy mass.", "Values are capped at 50 mₑ. A heavier mass is only rough, and the interpolation's noise can make it far too light.", "These masses can depend strongly on the U, and with the same U two codes differed by a quarter in one of our tests. Real carriers in such a crystal may hop as small polarons, which are left out.", "Coordinates of k are in the reciprocal axes of the conventional cell.", "The remaining notes are on the crystal's structure and ground state.", "In our tests on oxides, the gap in r²SCAN with a U missed measured ones by 0.5 eV on average, and was about as often too wide as too narrow.", "r²SCAN+U can choose the wrong magnetic order, or give one to a crystal that really has none.", "With a U, an order of the d orbitals can distort a crystal far more than it really does."], "caution": "Some of these results are doubtful; see the notes after them.", "values": {"electron_mass_mₑ": "over 50", "electron_masses_by_direction_mₑ": {"at 14° from a": "over 50", "at 16° from [1−1−1]": "over 50", "at 12° from [01−1]": "over 50"}, "electron_density_of_states_mass_mₑ": 18, "effective_density_of_conduction_states_at_300_K_per_cm3": 1.9e+21, "conduction_bottom_at": "Γ", "distance_to_the_next_conduction_band_of_its_spin_eV": 0.84, "distance_to_the_conduction_bottom_of_the_other_spin_eV": 0.04, "hole_mass_mₑ": 27, "hole_masses_by_direction_mₑ": {"at 12° from [01−1]": 13, "at 20° from [10−1]": 44, "at 11° from [111]": "over 50"}, "hole_density_of_states_mass_mₑ": 12, "effective_density_of_valence_states_at_300_K_per_cm3": 9.9e+20, "valence_top_at": "near k = (0.29, 0, 0.52)", "distance_to_the_next_valence_band_of_its_spin_eV": 0.06, "distance_to_the_valence_top_of_the_other_spin_eV": 0.08}, "structure": {"cell": {"a": 8.268, "b": 8.383, "c": 8.384, "alpha": 61.37, "beta": 61.98, "gamma": 62.05}, "sites": [["Fe", "1a", 0, 0, 0], ["V", "1a", 0.2122, 0.2126, 0.2123], ["V", "1a", 0.3541, 0.3541, 0.3526], ["V", "1a", 0.4995, 0.4944, 0.4935], ["V", "1a", 0.7109, 0.7126, 0.7127], ["V", "1a", 0.8556, 0.8536, 0.8546], ["P", "1a", 0.1056, 0.4005, 0.8075], ["P", "1a", 0.308, 0.8961, 0.6035], ["P", "1a", 0.4015, 0.81, 0.1043], ["P", "1a", 0.6063, 0.3067, 0.8975], ["P", "1a", 0.8078, 0.1021, 0.3971], ["P", "1a", 0.9011, 0.6057, 0.3091], ["O", "1a", 0.0308, 0.2464, 0.8498], ["O", "1a", 0.1023, 0.9122, 0.7579], ["O", "1a", 0.108, 0.4512, 0.2934], ["O", "1a", 0.1778, 0.3592, 0.9627], ["O", "1a", 0.2489, 0.8483, 0.0284], ["O", "1a", 0.2598, 0.4156, 0.6045], ["O", "1a", 0.2924, 0.1009, 0.4489], ["O", "1a", 0.3506, 0.7436, 0.5316], ["O", "1a", 0.3581, 0.9631, 0.1757], ["O", "1a", 0.4175, 0.6054, 0.2584], ["O", "1a", 0.4512, 0.2905, 0.1011], ["O", "1a", 0.4612, 0.8574, 0.6792], ["O", "1a", 0.5329, 0.3477, 0.743], ["O", "1a", 0.6027, 0.2562, 0.4114], ["O", "1a", 0.6079, 0.7942, 0.9509], ["O", "1a", 0.6773, 0.4627, 0.8574], ["O", "1a", 0.7496, 0.5259, 0.3509], ["O", "1a", 0.7602, 0.1039, 0.9144], ["O", "1a", 0.7932, 0.9487, 0.6006], ["O", "1a", 0.8477, 0.0292, 0.2452], ["O", "1a", 0.86, 0.6752, 0.4629], ["O", "1a", 0.9155, 0.7588, 0.1057], ["O", "1a", 0.9512, 0.6033, 0.7909], ["O", "1a", 0.9621, 0.1787, 0.3533]], "relaxed_in": "r²SCAN+U (U = 2.5 eV on Fe and 1 eV on V)", "starting_structure": "a calculated one from the Materials Project"}, "ground_state": {"method": "r²SCAN+U", "program": "dft", "energy_above_hull_meV_per_atom": 49, "magnetic_order": "ferrimagnetic", "kind_of_order_is_decided_in_this_method": false}, "notes_on_the_results": {"notes": ["Electrons, whose edge lies at Γ: 160 mₑ at 14° from a, 360 at 16° from [1−1−1] and 600 at 12° from [01−1], with a harmonic mean of 280. Their density-of-states mass, that of one band with both spins which would hold as many carriers as all their valleys do, is 17.6 mₑ. At the edge's own wavevector, the next band of its spin lies 1.23 eV higher. Among the states within 0.1 eV of the edge, that vertical distance falls to about 0.84 eV. The other spin's edge lies about 0.04 eV higher.", "Holes, whose edge lies at a point near k = (0.29, 0, 0.52): 12.6 mₑ at 12° from [01−1], 44.0 at 20° from [10−1] and 120 at 11° from [111], with a harmonic mean of 27.2. Their density-of-states mass, that of one band with both spins which would hold as many carriers as all their valleys do, is 11.6 mₑ. At the edge's own wavevector, the next band of its spin lies 0.18 eV lower. Among the states within 0.1 eV of the edge, that vertical distance falls to about 0.06 eV. The other spin's edge lies about 0.08 eV lower.", "HSE06 puts the valence top at zone-boundary point k = (0, 0, 0.5), so the holes' masses may differ from these.", "The gap of these bands, 0.43 eV, is well under HSE06's, 1.97, but HSE06 can overstate the gaps of such compounds, so either may be the nearer.", "The real crystal may be a metal, without these band edges.", "The remaining notes are on the crystal's structure and ground state.", "The crystal's relaxation began in space group R3 with 36 atoms in the primitive cell, and didn't keep that symmetry.", "The magnetic order is undecided, since the runs disagree on how the lowest states rank."], "on_the_method": {"known_error": "We have no test on magnets or on bands as narrow as its electrons' and holes', whose masses depend strongly on the functional and the U, and whose real carriers often hop as small polarons."}}, "run_times": {"this_property": ["r²SCAN+U single point with band energies, 5 runs (36 atoms, 120 k-points, spin-polarised): from 1.7 min (bands at 1 k-point) to 6.3 min (bands at 320 k-points) on 16 vCPUs (AMD EPYC), summing to 21 min.", "BoltzTraP2, band interpolation and Boltzmann transport (36 atoms, 8 bands, 227 irreducible k-points): 6 s on 4 vCPUs (AMD EPYC).", "Together these used 5.7 vCPU-hours."]}}